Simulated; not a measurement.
{"material": "amorphous Dy₀.₆Al₀.₄O₀.₉₁N₀.₃₉ on monolayer MoSe₂", "family": "amorphous insulators on monolayer channels", "design": {"channel": "MoSe2", "host": "Dy", "guest": "Al", "share": 0.4, "nitrogen": 0.3}, "what": "one periodic stack of amorphous Dy₀.₆Al₀.₄O₀.₉₁N₀.₃₉ and monolayer MoSe₂, with two interfaces", "formula": "Al23Dy34Mo12H8N23O55Se24", "method": "A stack is periodic, with one perfect trigonal prismatic sheet of 12 formula units between the two faces of a film of the insulator. The film was melted and quenched alone by the learned potential PET-MAD, with every mass set to 25 u, and four hydrogens on each face, which extra anions balance (two H₂O in an oxide). Restraints kept it within 21 Å, the anions apart, and each hydrogen on an anion near its face. That potential, with D3's dispersion, laid the sheet on the film and set the stack's height. Then r²SCAN+rVV10 relaxed its atoms for up to about eight steps at Γ, and r²SCAN at one other k-point lined up the sheet and the film's middle by the potentials at their atoms. The insulator's edges are medians over 6 cells of the glass alone, which PET-MAD quenched and r²SCAN relaxed. They are from PBE0 with 1/ε∞ of exact exchange, in one snapshot of PET-MAD's zero-point and 300 K vibrations. The sheet is cut from the 2H crystal, as r²SCAN+rVV10 relaxes that. Its edges are the free sheet's in HSE06, each moved as spin–orbit coupling moves r²SCAN's. The code is our DFT code, but for the crystal, the spin–orbit shifts and the glass's ε∞, which are VASP's.", "check_against_measurements": {"summary": "This method failed its check, against 20 barriers for holes by photoemission on MoS₂ and WS₂ of one or more layers. A change of insulator was 1.31 eV off (root mean square), where 0.5 was allowed and predicting no change gives 1.28. The values were 1.0 eV off, and the worst, one each of TiO₂ and ZnO, 2.5 eV. Three changes of channel on silica were 0.95 eV off, against 0.57. Six conduction edges by internal photoemission were from 0.4 eV too low to 1.4 eV too high. These figures are from before hydrogen was tethered to the anions in the melt. The channel's gap, which the barrier for electrons subtracts, is unchecked, as are the density, the permittivity and the bonds.", "properties": {}}, "known_limit": "Where our DFT code holds a lanthanide's 4f shell in the core, it uses pslibrary's PAW files with an added f projector. That projector was set by agreement with VASP, so a repeat in VASP isn't wholly independent.", "caveats": ["The barriers rest on the dipoles of the film's faces, which the potential and the assumed amount of hydrogen set, and the standard errors leave that out. The potential feels no long-range field, and nothing keeps a film unpolarised. So a stack's barriers are for the film's middle, between faces whose own can differ by 2 eV. An insulator that is grown on a sheet may meet it quite differently, and its screening of the sheet's gap isn't included.", "A stack has a gap if r²SCAN gives it over 0.3 eV at its one k-point. The others are averaged in, and the mean is unsound if they are the majority.", "The learned potential treated Dy as Y. DFT has Dy with its 4f shell in the core, so the edges leave out any 4f levels.", "By our own rule, a cell is partly crystallised if its cations' strongest Bragg peak is over half a perfect crystal's. Glassy ones have 0.15 to 0.4 of it, and some lie between.", "The hybrid's gaps of these glasses can miss those of real films by about 2 eV either way. Silica's is 9.9 eV against a measured 8.9 (Afanas'ev and Stesmans, 2000).", "The quick quench leaves defects in some films, such as molecules of water, or silicon with under four anions."], "this_stack": {"electron_barrier_ev": 2.723, "hole_barrier_ev": -0.411, "r2scan_gap_at_one_k_point_ev": 0.422}, "mean_of_all_stacks": {"electron_barrier_ev": 2.353, "hole_barrier_ev": -0.049, "percent_with_a_gap": 68.75}, "partly_crystallised": false, "strongest_bragg_peak_of_the_cations": 0.213, "closest_pair_across_without_hydrogen": {"atoms": "Se–O", "angstrom": 3.05}, "hydrogens_on_no_anion": 0, "oxygens_with_two_or_more_hydrogens": 0, "quench_ps": 14.4, "structure_from_learned_potential": {"lattice_angstrom": [[11.46, 0.0, 0.0], [-5.73, 9.924, 0.0], [0.0, 0.0, 25.605]], "sites_fractional": [["Mo", 0.1491, 0.6674, 0.057], ["Se", 0.8158, 0.3338, 0.9935], ["Se", 0.8183, 0.3336, 0.1224], ["Mo", 0.3132, 0.9977, 0.0592], ["Se", 0.981, 0.6667, 0.993], ["Se", 0.9844, 0.6679, 0.1228], ["Mo", 0.1493, 0.1656, 0.0592], ["Se", 0.817, 0.8343, 0.9934], ["Se", 0.8159, 0.8341, 0.1229], ["Mo", 0.3163, 0.5013, 0.0583], ["Se", 0.9838, 0.1665, 0.9935], ["Se", 0.9815, 0.1655, 0.122], ["Mo", 0.4823, 0.8334, 0.0578], ["Se", 0.1493, 0.5001, 0.9922], ["Se", 0.1501, 0.5025, 0.1219], ["Mo", 0.4811, 0.3337, 0.0601], ["Se", 0.1501, 0.0008, 0.9938], ["Se", 0.1481, 0.999, 0.1241], ["Mo", 0.649, 0.6695, 0.0581], ["Se", 0.3151, 0.3332, 0.9957], ["Se", 0.3145, 0.3346, 0.1241], ["Mo", 0.8154, 0.9996, 0.0578], ["Se", 0.4823, 0.6667, 0.9929], ["Se", 0.4823, 0.6678, 0.123], ["Mo", 0.651, 0.166, 0.0587], ["Se", 0.3164, 0.8354, 0.9934], ["Se", 0.3141, 0.8308, 0.1222], ["Mo", 0.8181, 0.5012, 0.0589], ["Se", 0.4821, 0.1654, 0.9959], ["Se", 0.4827, 0.1652, 0.1227], ["Mo", 0.9832, 0.8341, 0.0583], ["Se", 0.6488, 0.4984, 0.996], ["Se", 0.6505, 0.5051, 0.1225], ["Mo", 0.9838, 0.3339, 0.0576], ["Se", 0.6492, 0.0007, 0.9932], ["Se", 0.6497, 0.999, 0.1227], ["O", 0.0281, 0.6622, 0.3913], ["O", 0.0007, 0.8393, 0.3085], ["O", 0.2903, 0.9918, 0.7149], ["O", 0.1152, 0.9218, 0.6265], ["Al", 0.7134, 0.931, 0.5659], ["O", 0.8716, 0.4769, 0.666], ["O", 0.5844, 0.2852, 0.6953], ["Dy", 0.2037, 0.8572, 0.7912], ["N", 0.698, 0.5362, 0.5352], ["O", 0.4932, 0.7053, 0.8098], ["Al", 0.994, 0.7955, 0.6691], ["N", 0.1685, 0.9415, 0.4139], ["O", 0.5348, 0.9048, 0.4499], ["Al", 0.7991, 0.2487, 0.5496], ["O", 0.6381, 0.5364, 0.7853], ["Dy", 0.8633, 0.5303, 0.5875], ["N", 0.4654, 0.985, 0.2328], ["O", 0.2684, 0.7074, 0.7484], ["O", 0.1814, 0.7428, 0.2894], ["N", 0.2229, 0.7095, 0.8513], ["Al", 0.746, 0.3047, 0.673], ["N", 0.9651, 0.4124, 0.5456], ["O", 0.3324, 0.0535, 0.3036], ["Dy", 0.6397, 0.029, 0.3188], ["O", 0.2954, 0.4968, 0.302], ["Dy", 0.8154, 0.861, 0.3107], ["Dy", 0.0823, 0.5354, 0.4538], ["O", 0.1739, 0.5617, 0.6494], ["N", 0.7518, 0.8051, 0.5343], ["Al", 0.8128, 0.695, 0.4982], ["Al", 0.3209, 0.6575, 0.8068], ["Dy", 0.5525, 0.4648, 0.707], ["Dy", 0.9795, 0.9411, 0.5698], ["Al", 0.6905, 0.6558, 0.5846], ["O", 0.9603, 0.0373, 0.3632], ["Al", 0.6479, 0.9832, 0.677], ["O", 0.7841, 0.8391, 0.803], ["O", 0.6305, 0.7135, 0.7149], ["Al", 0.0072, 0.7888, 0.4305], ["O", 0.4643, 0.6085, 0.4921], ["Al", 0.6961, 0.5788, 0.383], ["Al", 0.4582, 0.2237, 0.8326], ["O", 0.3847, 0.2072, 0.587], ["Dy", 0.5079, 0.0923, 0.7414], ["O", 0.6116, 0.7228, 0.2636], ["Dy", 0.1909, 0.3795, 0.6557], ["O", 0.3936, 0.3135, 0.7971], ["O", 0.896, 0.2905, 0.8349], ["O", 0.0201, 0.8513, 0.8126], ["Dy", 0.068, 0.2572, 0.5339], ["N", 0.9965, 0.758, 0.506], ["Dy", 0.3265, 0.8661, 0.4045], ["N", 0.4317, 0.8643, 0.334], ["O", 0.6778, 0.3885, 0.2241], ["Dy", 0.9474, 0.1904, 0.4004], ["Dy", 0.2584, 0.1246, 0.6554], ["Al", 0.608, 0.0849, 0.4473], ["O", 0.3742, 0.0527, 0.8151], ["Al", 0.2907, 0.3393, 0.3003], ["Al", 0.9486, 0.9322, 0.7785], ["Al", 0.8916, 0.1155, 0.6288], ["Al", 0.7938, 0.3541, 0.8085], ["O", 0.7452, 0.6215, 0.3175], ["N", 0.2458, 0.4734, 0.828], ["O", 0.8181, 0.0476, 0.2758], ["O", 0.7132, 0.2819, 0.6025], ["N", 0.4648, 0.3154, 0.8933], ["O", 0.0681, 0.7329, 0.712], ["Al", 0.1483, 0.7822, 0.5411], ["O", 0.5522, 0.9043, 0.5624], ["Al", 0.7724, 0.8046, 0.676], ["O", 0.9379, 0.5381, 0.2935], ["O", 0.0195, 0.105, 0.7821], ["Dy", 0.1074, 0.5036, 0.2811], ["N", 0.7577, 0.932, 0.6378], ["Dy", 0.0257, 0.5204, 0.7219], ["O", 0.2346, 0.4416, 0.5706], ["O", 0.3261, 0.3339, 0.6971], ["Al", 0.9729, 0.2001, 0.2799], ["Al", 0.0238, 0.702, 0.3198], ["Dy", 0.4265, 0.4156, 0.5554], ["O", 0.6221, 0.2636, 0.8165], ["O", 0.8007, 0.1688, 0.6707], ["N", 0.6548, 0.1887, 0.5052], ["O", 0.5372, 0.587, 0.3883], ["O", 0.6151, 0.213, 0.3106], ["O", 0.9933, 0.3242, 0.229], ["Dy", 0.2033, 0.2972, 0.7768], ["O", 0.1081, 0.3532, 0.4514], ["O", 0.6785, 0.6243, 0.8887], ["N", 0.8469, 0.1143, 0.5572], ["Dy", 0.4822, 0.5105, 0.8424], ["N", 0.135, 0.1962, 0.2721], ["Dy", 0.5022, 0.0761, 0.5785], ["Dy", 0.3453, 0.4451, 0.4314], ["O", 0.4656, 0.0967, 0.4224], ["O", 0.8111, 0.3221, 0.7426], ["O", 0.0936, 0.0866, 0.5111], ["O", 0.9163, 0.5279, 0.8172], ["Dy", 0.4052, 0.7626, 0.5112], ["N", 0.4061, 0.3165, 0.4755], ["Dy", 0.2725, 0.0805, 0.484], ["N", 0.3148, 0.9266, 0.528], ["O", 0.9302, 0.8794, 0.7119], ["Al", 0.6345, 0.8137, 0.7708], ["O", 0.6666, 0.8596, 0.3623], ["N", 0.8123, 0.7218, 0.4267], ["Dy", 0.1421, 0.0369, 0.3408], ["O", 0.2821, 0.6554, 0.4262], ["O", 0.1896, 0.646, 0.5237], ["N", 0.9787, 0.3204, 0.333], ["Dy", 0.8666, 0.1657, 0.7617], ["Dy", 0.8212, 0.6633, 0.8252], ["O", 0.0856, 0.6844, 0.5996], ["O", 0.2923, 0.2783, 0.3648], ["O", 0.5436, 0.5464, 0.6209], ["O", 0.7362, 0.149, 0.3971], ["O", 0.4466, 0.356, 0.2761], ["Dy", 0.2727, 0.8048, 0.6697], ["N", 0.8348, 0.7167, 0.6305], ["N", 0.0711, 0.1658, 0.6245], ["Dy", 0.8023, 0.371, 0.3421], ["Dy", 0.6216, 0.3581, 0.4792], ["Al", 0.1242, 0.54, 0.5807], ["O", 0.0718, 0.348, 0.7269], ["N", 0.6693, 0.4099, 0.3954], ["N", 0.4909, 0.9793, 0.6605], ["Dy", 0.4693, 0.2394, 0.3659], ["Dy", 0.6247, 0.5445, 0.2507], ["Dy", 0.641, 0.7741, 0.4414], ["Dy", 0.0729, 0.479, 0.8651], ["N", 0.6572, 0.9791, 0.7492], ["Dy", 0.4914, 0.1868, 0.2416], ["Al", 0.3382, 0.8992, 0.2846], ["Dy", 0.4734, 0.6947, 0.3261], ["H", 0.1464, 0.176, 0.2342], ["H", 0.4893, 0.9317, 0.2078], ["H", 0.766, 0.4037, 0.2154], ["H", 0.0087, 0.3074, 0.1935], ["H", 0.38, 0.2678, 0.9153], ["H", 0.6967, 0.6894, 0.9158], ["H", 0.2648, 0.7542, 0.8863], ["H", 0.5417, 0.336, 0.9181]]}, "structure_after_r2scan": {"lattice_angstrom": [[11.46, 0.0, 0.0], [-5.73, 9.924, 0.0], [0.0, 0.0, 25.605]], "sites_fractional": [["Mo", 0.1277, 0.6696, 0.0583], ["Se", 0.7928, 0.3348, 0.9941], ["Se", 0.7976, 0.335, 0.1241], ["Mo", 0.2929, 0.9994, 0.0607], ["Se", 0.959, 0.6675, 0.9941], ["Se", 0.9617, 0.6686, 0.1245], ["Mo", 0.1275, 0.1678, 0.0596], ["Se", 0.7945, 0.835, 0.9943], ["Se", 0.7938, 0.8357, 0.1242], ["Mo", 0.2945, 0.5028, 0.0589], ["Se", 0.9613, 0.1671, 0.9935], ["Se", 0.9595, 0.1666, 0.123], ["Mo", 0.4599, 0.8357, 0.0593], ["Se", 0.1273, 0.5021, 0.9929], ["Se", 0.1274, 0.5025, 0.1232], ["Mo", 0.4597, 0.3355, 0.0606], ["Se", 0.1285, 0.0013, 0.9948], ["Se", 0.1258, 0.0005, 0.1251], ["Mo", 0.627, 0.6696, 0.0591], ["Se", 0.2937, 0.3351, 0.9954], ["Se", 0.2925, 0.3362, 0.125], ["Mo", 0.7933, 0.0011, 0.0584], ["Se", 0.4611, 0.6694, 0.9938], ["Se", 0.46, 0.669, 0.1243], ["Mo", 0.629, 0.1684, 0.0601], ["Se", 0.2944, 0.837, 0.9942], ["Se", 0.2935, 0.8336, 0.1253], ["Mo", 0.7943, 0.5011, 0.06], ["Se", 0.4604, 0.167, 0.9965], ["Se", 0.4606, 0.1675, 0.1248], ["Mo", 0.9606, 0.8346, 0.0593], ["Se", 0.6268, 0.5003, 0.9959], ["Se", 0.6279, 0.5053, 0.1244], ["Mo", 0.9607, 0.3341, 0.0582], ["Se", 0.6266, 0.0024, 0.994], ["Se", 0.6285, 0.0011, 0.1243], ["O", 0.0435, 0.6662, 0.3937], ["O", 0.0021, 0.8322, 0.3103], ["O", 0.2986, 0.9935, 0.7117], ["O", 0.1223, 0.9243, 0.6252], ["Al", 0.7205, 0.9291, 0.5653], ["O", 0.8786, 0.469, 0.6718], ["O", 0.5817, 0.2815, 0.6917], ["Dy", 0.2168, 0.8662, 0.7879], ["N", 0.7164, 0.5385, 0.5354], ["O", 0.503, 0.7108, 0.8095], ["Al", 0.0031, 0.8025, 0.6694], ["N", 0.1785, 0.9474, 0.4119], ["O", 0.5428, 0.9018, 0.4488], ["Al", 0.8062, 0.2496, 0.5502], ["O", 0.6574, 0.5471, 0.7811], ["Dy", 0.8712, 0.5274, 0.5924], ["N", 0.4512, 0.9751, 0.2258], ["O", 0.2772, 0.7124, 0.7463], ["O", 0.1851, 0.7374, 0.2905], ["N", 0.2325, 0.7154, 0.8486], ["Al", 0.7487, 0.2991, 0.6744], ["N", 0.9725, 0.4118, 0.5464], ["O", 0.3376, 0.0504, 0.3024], ["Dy", 0.6536, 0.0267, 0.3253], ["O", 0.3046, 0.4944, 0.3026], ["Dy", 0.8153, 0.8536, 0.3081], ["Dy", 0.0963, 0.534, 0.4517], ["O", 0.1805, 0.5649, 0.6493], ["N", 0.7589, 0.8027, 0.5338], ["Al", 0.8261, 0.6971, 0.4985], ["Al", 0.3312, 0.6641, 0.8047], ["Dy", 0.5525, 0.459, 0.7067], ["Dy", 0.9877, 0.9418, 0.5675], ["Al", 0.7013, 0.6534, 0.5845], ["O", 0.9718, 0.0588, 0.3503], ["Al", 0.6552, 0.9787, 0.6768], ["O", 0.7917, 0.8365, 0.8033], ["O", 0.6339, 0.714, 0.7133], ["Al", 0.0187, 0.7941, 0.4307], ["O", 0.469, 0.6022, 0.4929], ["Al", 0.704, 0.5775, 0.3836], ["Al", 0.4703, 0.2389, 0.8301], ["O", 0.3882, 0.2055, 0.5835], ["Dy", 0.5172, 0.0908, 0.7364], ["O", 0.6126, 0.7197, 0.2643], ["Dy", 0.1901, 0.3787, 0.6556], ["O", 0.4206, 0.3324, 0.7868], ["O", 0.9033, 0.2917, 0.835], ["O", 0.0308, 0.8526, 0.8112], ["Dy", 0.0739, 0.2576, 0.5356], ["N", 0.0116, 0.7768, 0.506], ["Dy", 0.3335, 0.8649, 0.4034], ["N", 0.4412, 0.8663, 0.3314], ["O", 0.6837, 0.3895, 0.2227], ["Dy", 0.959, 0.1868, 0.406], ["Dy", 0.2676, 0.1282, 0.653], ["Al", 0.6145, 0.0818, 0.4492], ["O", 0.395, 0.0696, 0.81], ["Al", 0.2962, 0.3355, 0.3007], ["Al", 0.9561, 0.9334, 0.779], ["Al", 0.8975, 0.1135, 0.6281], ["Al", 0.797, 0.3534, 0.8112], ["O", 0.7467, 0.6189, 0.3176], ["N", 0.254, 0.478, 0.8231], ["O", 0.8154, 0.0401, 0.2743], ["O", 0.7218, 0.2829, 0.6034], ["N", 0.414, 0.3062, 0.8868], ["O", 0.078, 0.7387, 0.7111], ["Al", 0.1565, 0.7842, 0.5401], ["O", 0.5601, 0.9034, 0.5604], ["Al", 0.7783, 0.803, 0.6756], ["O", 0.9397, 0.529, 0.2985], ["O", 0.0292, 0.107, 0.7841], ["Dy", 0.1084, 0.4901, 0.2856], ["N", 0.765, 0.9307, 0.6367], ["Dy", 0.0408, 0.5294, 0.7251], ["O", 0.2408, 0.4472, 0.5705], ["O", 0.3263, 0.3328, 0.6942], ["Al", 0.9771, 0.1813, 0.2899], ["Al", 0.0298, 0.6968, 0.3221], ["Dy", 0.4294, 0.4191, 0.5542], ["O", 0.6439, 0.31, 0.8382], ["O", 0.812, 0.1703, 0.6713], ["N", 0.6604, 0.1885, 0.506], ["O", 0.5448, 0.5845, 0.389], ["O", 0.6233, 0.2085, 0.3116], ["O", 0.9865, 0.3101, 0.2374], ["Dy", 0.2126, 0.2986, 0.7744], ["O", 0.1223, 0.3549, 0.4525], ["O", 0.6878, 0.629, 0.8872], ["N", 0.8521, 0.113, 0.5563], ["Dy", 0.4983, 0.5211, 0.8366], ["N", 0.1442, 0.196, 0.2705], ["Dy", 0.5092, 0.0745, 0.5777], ["Dy", 0.3509, 0.4406, 0.4304], ["O", 0.4745, 0.0899, 0.4209], ["O", 0.7747, 0.2891, 0.7473], ["O", 0.1003, 0.0908, 0.5086], ["O", 0.9337, 0.5272, 0.8097], ["Dy", 0.4114, 0.7614, 0.5104], ["N", 0.4162, 0.3144, 0.4737], ["Dy", 0.279, 0.0804, 0.4849], ["N", 0.3247, 0.9256, 0.5272], ["O", 0.937, 0.8838, 0.7118], ["Al", 0.644, 0.8147, 0.7696], ["O", 0.6763, 0.8566, 0.3636], ["N", 0.8221, 0.722, 0.4266], ["Dy", 0.149, 0.0333, 0.3375], ["O", 0.2973, 0.6541, 0.4234], ["O", 0.1948, 0.6467, 0.5211], ["N", 0.9904, 0.3184, 0.3405], ["Dy", 0.8715, 0.1649, 0.7619], ["Dy", 0.8345, 0.6612, 0.8235], ["O", 0.0941, 0.6849, 0.5981], ["O", 0.2968, 0.2746, 0.3649], ["O", 0.5527, 0.5422, 0.619], ["O", 0.7479, 0.147, 0.4005], ["O", 0.4506, 0.3488, 0.277], ["Dy", 0.2784, 0.8043, 0.6671], ["N", 0.8428, 0.7146, 0.6316], ["N", 0.0779, 0.1673, 0.6226], ["Dy", 0.8071, 0.3602, 0.3473], ["Dy", 0.6299, 0.3603, 0.4815], ["Al", 0.1335, 0.542, 0.5795], ["O", 0.0742, 0.348, 0.7278], ["N", 0.6757, 0.4078, 0.3966], ["N", 0.4999, 0.9779, 0.6591], ["Dy", 0.4734, 0.237, 0.3689], ["Dy", 0.6225, 0.5378, 0.253], ["Dy", 0.646, 0.7667, 0.4437], ["Dy", 0.0834, 0.4812, 0.861], ["N", 0.6655, 0.9784, 0.7486], ["Dy", 0.4997, 0.1845, 0.2445], ["Al", 0.3402, 0.8944, 0.2833], ["Dy", 0.477, 0.6924, 0.3285], ["H", 0.1545, 0.1935, 0.231], ["H", 0.4909, 0.9202, 0.2111], ["H", 0.7754, 0.4117, 0.2298], ["H", 0.9869, 0.2819, 0.2021], ["H", 0.3128, 0.2588, 0.8929], ["H", 0.7034, 0.7132, 0.9019], ["H", 0.2721, 0.7588, 0.8839], ["H", 0.455, 0.3084, 0.922]]}, "definitions": "The barrier for holes is the channel's valence edge less the insulator's, and that for electrons is the insulator's conduction edge less the channel's. By our own rule, the glass's valence edge passes over one filled level for every 20 anions, which in oxides usually puts it 0.2 to 0.7 eV under the highest, and with nitrogen can put it further. Its conduction edge passes over up to as many empty levels that are spread over fewer than ten atoms.", "run_times": ["r²SCAN and HSE06 on the channel in our DFT code, 2 runs (3 to 12 atoms): 10 to 58 s each on 16 vCPUs (AMD EPYC).", "melt, quench and vibrations of the glass with PET-MAD, 6 runs (108 atoms): 2,510 to 3,052 s each on 4 vCPUs (AMD EPYC).", "r²SCAN relaxation of the glass in our DFT code, 6 runs (108 atoms): 122 to 283 s each on 16 vCPUs (AMD EPYC).", "levels of the glass in our DFT code, once with HSE06 and twice with dielectric-dependent PBE0, 6 runs (108 atoms): 215 to 711 s each on 16 vCPUs (AMD EPYC, Intel Xeon).", "melt and quench of the film with PET-MAD, 16 runs (143 atoms): 2,087 to 2,747 s each on 4 vCPUs (AMD EPYC).", "relaxation of the sheet on the film with PET-MAD and D3, 16 runs (179 atoms): 453 to 645 s each on 4 vCPUs (AMD EPYC).", "r²SCAN+rVV10 relaxation of the stack in our DFT code, 16 runs (179 atoms): 103 to 230 s each on 16 vCPUs (AMD EPYC, Intel Xeon)."]}